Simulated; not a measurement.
{"material": "amorphous SiO₂/largely crystalline HfO₂ with an oxide layer of 75% B and 25% Sm", "family": "dipole layers between amorphous silica and largely crystalline hafnia", "design": {"dopant": "Sm", "codopant": "B", "share": 75}, "added_cations_1e14_per_cm2": {"B": 5.44, "Sm": 1.81}, "method": "Learned potentials made this structure. NEP89 quenched the two films, and PET-MAD relaxed them, and then, with every mass set to 25 u, melted the middle of the stack at 5000 K, held it at 3200 K for 4.5 ps, cooled it to 1400 K in 9 ps and then to 100 K, and relaxed it. r²SCAN in our DFT code at 500 eV (PAW, Γ point, dipole correction) then relaxed it for up to 12 steps, towards 0.12 eV/Å. Atoms tagged 0 stayed where the potentials put them, and those tagged 2 moved as one body. The undoped stacks' and crystalline oxides' values were calculated beforehand in our DFT code, with the same PAW files. A threshold shift is the vacuum step of a blank, which is the same stack with a layer of HfO₂, less this stack's. The learned potential is poor for open 4f shells, so it melted Y in place of Sm, and only the DFT relaxation tells the two apart. There Sm is trivalent, with its 4f electrons held in the core, so their levels are left out of the gap.", "check_against_measurements": "This method missed its check: for six elements, differences between mean shifts were 0.32 V off, where 0.25 was allowed and predicting no change gives 0.44. That supports a large change's direction, and not its size. The other quantities are unchecked. No measured shift was compared for B. No measured shift was compared for Sm.", "limits": "There is no silicon channel, gate metal or fixed charge, and the layer was put at the interface by hand. The potentials have no explicit long-range electrostatics. PET-MAD's energies favour large dipoles more than r²SCAN's do, so it probably exaggerates differences between layers. The slab's free faces can set its gap. The melt's height is fixed by an assumed volume for each oxide, which the added thickness mostly repeats.", "note": "This is one small glass. Its step scatters from glass to glass by 0.6 to 1.2 V, depending on the layer, so only the mean of many is a prediction. A state's shares are as our DFT code divides it among the atoms, and another division would give other shares.", "caution": "Some of these results are doubtful; see the notes after them.", "zero_of_the_shifts": "The blank only adds HfO₂ to HfO₂, which should shift nothing, yet its vacuum step lies 0.26 ± 0.05 V from that of the stack with no layer, for an unknown cause. So the zero of these shifts is unsure by about that much, and those from the blank were mostly more negative than the measured ones. This layer's mean shift is negative from the blank and positive from the stack with no layer, so the calculation doesn't show which way it moves a threshold.", "threshold_shift_of_all_cells_V": {"mean": -0.208, "standard_error": 0.078, "cells": 127, "mean_from_the_stack_with_no_layer": 0.052}, "r2SCAN": {"vacuum_step_hafnia_less_silica_eV": -1.451, "slab_gap_eV": 4.237, "highest_filled_state_shares": {"O": 0.94, "Si": 0.0, "Hf": 0.05, "B": 0.0, "Sm": 0.0}, "lowest_empty_state_shares": {"O": 0.4, "Si": 0.0, "Hf": 0.6, "B": 0.0, "Sm": 0.0}, "threshold_shift_V": 0.535, "largest_force_left_eV_per_angstrom": 0.041, "dopants": {"B": {"effective_coordination_number": 2.81, "oxygen_bond_angstrom": 1.35, "share_of_its_oxygens_on_Si": 0.35, "share_of_its_oxygens_on_Hf": 0.65}, "Sm": {"effective_coordination_number": 5.0, "oxygen_bond_angstrom": 2.281, "share_of_its_oxygens_on_Si": 0.18, "share_of_its_oxygens_on_Hf": 0.73}}, "Si_O_Si_bridges": 42, "oxygens_on_one_Si": 12, "O_O_bonds": 0}, "structure_from_the_learned_potentials": {"cell_angstrom": [10.5, 10.5, 29.0], "elements": "O O O O O O O O O O Si O O Si O Si O Si Si Si O O Si O Si Si O O O O O O O O O Si Si Si Si O O O O Si Si Si Si O O O O O O Si O Si Si Si O Si Si O O O Si O O O O O O O O O Hf O O Hf O O O O Hf Hf O Hf Hf O O O O O O O Hf Hf Hf O O O Hf O O O O Hf O O O O O Hf Hf O O O O Hf O O O Hf Hf O O Hf Hf O O O Hf O Hf O O Hf Hf O Hf O Hf O O O O O B O O B B Sm Sm B O O B O O O B O O O", "tags": "11111101011001100110110011000111111010000000110010101101010001010100000021221212222211112112111112211221111222121222221121212211222221111121221111111111111111111111", "positions_angstrom": [[3.119, 6.084, 13.195], [5.605, 6.89, 12.857], [9.246, 9.853, 10.863], [0.715, 0.872, 10.418], [9.764, 3.391, 10.029], [6.186, 2.516, 17.076], [4.453, 9.65, 6.807], [9.403, 10.07, 13.636], [8.537, 1.467, 6.358], [9.578, 5.824, 11.15], [4.441, 5.844, 12.362], [7.376, 3.233, 5.045], [0.946, 4.693, 7.047], [5.37, 3.212, 13.724], [5.582, 0.35, 10.683], [6.876, 3.673, 8.968], [5.668, 2.308, 6.57], [5.838, 0.519, 12.272], [0.638, 2.507, 10.228], [7.638, 4.477, 6.086], [7.534, 4.694, 10.008], [7.0, 2.107, 9.411], [7.037, 1.801, 5.83], [3.736, 7.984, 8.866], [9.602, 0.41, 15.024], [10.228, 10.274, 9.654], [4.227, 7.091, 6.459], [0.634, 2.072, 6.638], [2.06, 8.692, 6.94], [7.666, 8.522, 12.361], [5.04, 4.341, 12.642], [4.288, 6.041, 10.721], [7.455, 0.662, 12.412], [4.512, 3.467, 15.122], [0.49, 4.772, 13.088], [10.15, 5.696, 7.071], [9.506, 5.365, 12.687], [1.544, 3.213, 7.376], [5.978, 0.838, 9.217], [6.539, 0.26, 5.453], [0.088, 8.867, 8.772], [5.784, 6.479, 8.436], [7.687, 3.846, 7.584], [4.573, 2.698, 7.696], [6.088, 8.249, 12.158], [4.89, 7.118, 9.656], [0.469, 8.68, 7.19], [9.09, 5.178, 5.945], [5.801, 8.114, 10.554], [5.279, 3.87, 8.611], [5.346, 9.562, 12.817], [10.352, 9.984, 6.415], [1.323, 3.076, 11.565], [8.494, 9.908, 12.311], [9.738, 0.863, 8.545], [4.693, 3.1, 16.723], [5.798, 6.813, 6.828], [9.149, 4.901, 9.898], [4.536, 1.378, 8.652], [9.944, 0.983, 6.945], [3.575, 8.362, 7.277], [8.444, 4.151, 12.847], [6.461, 5.6, 5.999], [9.718, 9.687, 16.204], [6.073, 9.755, 6.67], [5.13, 1.757, 13.034], [9.519, 5.755, 8.564], [6.605, 8.215, 6.518], [3.15, 3.108, 7.035], [6.627, 10.364, 8.086], [1.504, 2.949, 8.964], [10.481, 7.232, 6.673], [4.68, 1.265, 22.138], [7.858, 4.654, 17.965], [1.178, 7.986, 23.527], [1.176, 9.24, 21.944], [1.185, 6.324, 18.525], [6.427, 5.402, 22.427], [9.121, 6.549, 13.677], [1.18, 6.514, 22.139], [6.426, 4.027, 23.897], [8.174, 9.242, 21.944], [9.928, 5.403, 22.427], [4.68, 2.734, 23.529], [6.904, 7.845, 19.662], [0.971, 4.546, 19.483], [0.803, 7.958, 16.827], [10.069, 10.337, 20.286], [8.178, 6.517, 22.137], [6.495, 10.301, 20.314], [1.938, 3.971, 16.313], [1.181, 3.989, 21.947], [2.554, 6.932, 16.5], [8.198, 2.099, 18.682], [2.89, 0.728, 18.508], [1.261, 8.721, 20.001], [2.05, 2.223, 15.427], [2.93, 1.587, 23.955], [2.928, 4.028, 23.905], [1.542, 8.894, 15.085], [8.589, 9.014, 19.9], [9.923, 1.588, 23.954], [2.93, 6.838, 23.955], [3.006, 4.983, 20.044], [2.175, 3.352, 13.733], [4.774, 3.788, 19.898], [8.894, 4.047, 15.198], [6.427, 9.278, 23.902], [8.178, 1.27, 22.128], [4.678, 6.517, 22.136], [7.896, 10.036, 17.96], [9.926, 0.152, 22.428], [5.046, 8.683, 19.7], [6.427, 6.836, 23.954], [9.928, 6.838, 23.953], [4.684, 9.241, 21.942], [4.675, 3.99, 21.946], [2.928, 0.152, 22.427], [3.161, 7.74, 19.769], [2.982, 0.393, 14.612], [1.177, 1.265, 22.144], [3.32, 6.303, 18.234], [4.68, 7.986, 23.527], [10.396, 6.612, 15.629], [2.928, 9.279, 23.896], [8.178, 2.736, 23.523], [6.336, 1.11, 18.826], [10.051, 7.754, 20.288], [8.178, 3.994, 21.941], [6.432, 1.585, 23.952], [8.177, 7.987, 23.528], [9.926, 4.03, 23.898], [6.43, 0.15, 22.426], [8.437, 1.3, 15.675], [0.385, 1.329, 14.786], [8.292, 2.945, 16.801], [8.0, 3.825, 19.821], [6.358, 5.084, 20.198], [1.178, 2.738, 23.531], [4.727, 10.12, 18.342], [2.929, 5.4, 22.432], [9.923, 9.279, 23.899], [9.755, 4.886, 20.306], [1.704, 2.589, 19.158], [1.154, 1.377, 17.278], [5.052, 7.24, 18.082], [9.098, 6.664, 15.065], [10.337, 3.36, 17.992], [7.992, 6.901, 15.769], [2.274, 9.877, 14.787], [8.095, 3.818, 14.126], [1.875, 5.516, 14.835], [7.208, 6.704, 17.76], [8.876, 9.397, 17.277], [9.282, 8.195, 17.871], [3.637, 1.863, 16.813], [1.322, 3.683, 12.752], [6.867, 3.256, 14.347], [4.384, 1.958, 19.221], [4.448, 4.378, 17.785], [0.828, 2.414, 18.088], [1.599, 9.366, 18.094], [2.704, 10.402, 20.304], [6.426, 2.584, 20.259]]}, "structure_after_r2SCAN": {"cell_angstrom": [10.5, 10.5, 29.0], "elements": "O O O O O O O O O O Si O O Si O Si O Si Si Si O O Si O Si Si O O O O O O O O O Si Si Si Si O O O O Si Si Si Si O O O O O O Si O Si Si Si O Si Si O O O Si O O O O O O O O O Hf O O Hf O O O O Hf Hf O Hf Hf O O O O O O O Hf Hf Hf O O O Hf O O O O Hf O O O O O Hf Hf O O O O Hf O O O Hf Hf O O Hf Hf O O O Hf O Hf O O Hf Hf O Hf O Hf O O O O O B O O B B Sm Sm B O O B O O O B O O O", "tags": "11111101011001100110110011000111111010000000110010101101010001010100000021221212222211112112111112211221111222121222221121212211222221111121221111111111111111111111", "positions_angstrom": [[3.273, 5.865, 13.141], [5.731, 6.746, 12.808], [9.271, 9.785, 10.829], [0.739, 0.82, 10.395], [9.813, 3.362, 10.091], [6.507, 2.238, 17.004], [4.453, 9.65, 6.807], [9.578, 9.836, 13.569], [8.537, 1.467, 6.358], [9.724, 5.786, 11.13], [4.591, 5.684, 12.3], [7.376, 3.233, 5.045], [0.946, 4.693, 7.047], [5.585, 3.083, 13.687], [5.654, 0.305, 10.686], [6.876, 3.673, 8.968], [5.668, 2.308, 6.57], [5.947, 0.389, 12.272], [0.681, 2.456, 10.229], [7.638, 4.477, 6.086], [7.58, 4.669, 10.014], [6.994, 2.109, 9.411], [7.037, 1.801, 5.83], [3.736, 7.984, 8.866], [9.875, 0.117, 14.964], [10.235, 10.256, 9.636], [4.227, 7.091, 6.459], [0.634, 2.072, 6.638], [2.06, 8.692, 6.94], [7.763, 8.36, 12.326], [5.234, 4.197, 12.592], [4.363, 5.955, 10.684], [7.559, 0.495, 12.449], [4.764, 3.312, 15.116], [0.676, 4.59, 13.037], [10.15, 5.696, 7.071], [9.744, 5.302, 12.659], [1.544, 3.213, 7.376], [5.978, 0.838, 9.217], [6.539, 0.26, 5.453], [0.088, 8.867, 8.772], [5.784, 6.479, 8.436], [7.687, 3.846, 7.584], [4.573, 2.698, 7.696], [6.179, 8.125, 12.133], [4.89, 7.097, 9.647], [0.469, 8.68, 7.19], [9.09, 5.178, 5.945], [5.821, 8.068, 10.546], [5.279, 3.87, 8.611], [5.45, 9.433, 12.806], [10.352, 9.984, 6.415], [1.494, 2.922, 11.531], [8.592, 9.745, 12.298], [9.738, 0.863, 8.545], [5.009, 2.838, 16.69], [5.798, 6.813, 6.828], [9.198, 4.875, 9.904], [4.536, 1.378, 8.652], [9.944, 0.983, 6.945], [3.575, 8.362, 7.277], [8.605, 4.166, 12.847], [6.461, 5.6, 5.999], [10.002, 9.4, 16.143], [6.073, 9.755, 6.67], [5.266, 1.627, 13.05], [9.519, 5.755, 8.564], [6.605, 8.215, 6.518], [3.15, 3.108, 7.035], [6.627, 10.364, 8.086], [1.504, 2.949, 8.964], [10.481, 7.232, 6.673], [5.08, 0.874, 22.121], [8.229, 4.309, 17.958], [1.578, 7.595, 23.51], [1.575, 8.849, 21.927], [1.539, 5.982, 18.558], [6.827, 5.01, 22.41], [9.521, 6.516, 13.661], [1.58, 6.123, 22.123], [6.826, 3.635, 23.88], [8.574, 8.851, 21.928], [10.328, 5.012, 22.41], [5.08, 2.343, 23.512], [7.237, 7.544, 19.689], [1.351, 4.183, 19.459], [1.14, 7.712, 16.822], [10.448, 9.984, 20.264], [8.577, 6.126, 22.12], [6.863, 9.985, 20.287], [2.235, 3.614, 16.37], [1.581, 3.597, 21.93], [2.875, 6.664, 16.544], [8.543, 1.746, 18.597], [3.252, 0.412, 18.489], [1.602, 8.373, 19.989], [2.345, 1.905, 15.414], [3.33, 1.196, 23.938], [3.327, 3.636, 23.889], [1.845, 8.559, 15.026], [8.943, 8.686, 19.872], [10.323, 1.197, 23.938], [3.33, 6.447, 23.938], [3.39, 4.62, 20.038], [2.297, 3.085, 13.734], [5.179, 3.462, 19.882], [9.132, 3.833, 15.166], [6.827, 8.887, 23.886], [8.578, 0.878, 22.112], [5.078, 6.125, 22.119], [8.172, 9.704, 17.889], [10.325, -0.239, 22.411], [5.375, 8.386, 19.697], [6.826, 6.444, 23.937], [10.328, 6.446, 23.936], [5.084, 8.85, 21.925], [5.075, 3.598, 21.929], [3.327, -0.239, 22.41], [3.501, 7.399, 19.797], [3.309, 0.07, 14.675], [1.577, 0.873, 22.127], [3.655, 5.994, 18.259], [5.079, 7.595, 23.51], [10.653, 6.373, 15.695], [3.328, 8.888, 23.879], [8.578, 2.345, 23.506], [6.678, 0.77, 18.777], [10.394, 7.411, 20.256], [8.578, 3.603, 21.924], [6.832, 1.194, 23.935], [8.577, 7.595, 23.511], [10.326, 3.638, 23.882], [6.83, -0.242, 22.41], [8.729, 1.037, 15.595], [0.705, 0.967, 14.746], [8.595, 2.648, 16.75], [8.41, 3.45, 19.791], [6.775, 4.732, 20.186], [1.578, 2.346, 23.514], [5.085, 9.812, 18.311], [3.329, 5.008, 22.415], [10.323, 8.888, 23.883], [10.151, 4.52, 20.294], [2.051, 2.203, 19.147], [1.495, 1.039, 17.235], [5.352, 6.975, 18.096], [9.409, 6.534, 15.048], [10.679, 3.006, 17.999], [8.273, 6.759, 15.697], [2.589, 9.554, 14.79], [8.31, 3.703, 14.097], [2.106, 5.237, 14.871], [7.511, 6.386, 17.728], [9.186, 9.102, 17.233], [9.651, 7.94, 17.864], [3.978, 1.585, 16.778], [1.482, 3.485, 12.734], [7.091, 3.102, 14.273], [4.745, 1.654, 19.191], [4.814, 4.102, 17.769], [1.171, 2.059, 18.071], [1.953, 9.068, 18.09], [3.123, 10.047, 20.282], [6.814, 2.241, 20.21]]}, "notes_on_the_results": {"known_limit": "Where our DFT code holds a lanthanide's 4f shell in the core, it uses pslibrary's PAW files with an added f projector. That projector was set by agreement with VASP, so a repeat in VASP isn't wholly independent. "}, "run_times": ["melt and quench of 2 cells with the learned potential PET-MAD, 64 runs (164 atoms): 2,184 to 7,458 s each on 4 vCPUs (AMD EPYC, Intel Xeon).", "r²SCAN relaxation in our DFT code, 128 runs (164 atoms): 127 to 865 s each on 16 vCPUs (AMD EPYC, Intel Xeon).", "HSE06 single point in our DFT code, 4 runs (164 atoms): 640 to 742 s each on 16 vCPUs (AMD EPYC, Intel Xeon)."]}